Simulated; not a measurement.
{"material": "amorphous SiO₂/largely crystalline HfO₂ with an oxide layer of 75% B and 25% Pm", "family": "dipole layers between amorphous silica and largely crystalline hafnia", "design": {"dopant": "B", "codopant": "Pm", "share": 25}, "added_cations_1e14_per_cm2": {"B": 5.44, "Pm": 1.81}, "method": "Learned potentials made this structure. NEP89 quenched the two films, and PET-MAD relaxed them, and then, with every mass set to 25 u, melted the middle of the stack at 5000 K, held it at 3200 K for 4.5 ps, cooled it to 1400 K in 9 ps and then to 100 K, and relaxed it. r²SCAN in our DFT code at 500 eV (PAW, Γ point, dipole correction) then relaxed it for up to 12 steps, towards 0.12 eV/Å. Atoms tagged 0 stayed where the potentials put them, and those tagged 2 moved as one body. The undoped stacks' and crystalline oxides' values were calculated beforehand in our DFT code, with the same PAW files. A threshold shift is the vacuum step of a blank, which is the same stack with a layer of HfO₂, less this stack's. The learned potential is poor for open 4f shells, so it melted La in place of Pm, and only the DFT relaxation tells the two apart. There Pm is trivalent, with its 4f electrons held in the core, so their levels are left out of the gap.", "check_against_measurements": "This method missed its check: for six elements, differences between mean shifts were 0.32 V off, where 0.25 was allowed and predicting no change gives 0.44. That supports a large change's direction, and not its size. The other quantities are unchecked. No measured shift was compared for B. No measured shift was compared for Pm.", "limits": "There is no silicon channel, gate metal or fixed charge, and the layer was put at the interface by hand. The potentials have no explicit long-range electrostatics. PET-MAD's energies favour large dipoles more than r²SCAN's do, so it probably exaggerates differences between layers. The slab's free faces can set its gap. The melt's height is fixed by an assumed volume for each oxide, which the added thickness mostly repeats.", "note": "This is one small glass. Its step scatters from glass to glass by 0.6 to 1.2 V, depending on the layer, so only the mean of many is a prediction. A state's shares are as our DFT code divides it among the atoms, and another division would give other shares.", "caution": "Some of these results are doubtful; see the notes after them.", "zero_of_the_shifts": "The blank only adds HfO₂ to HfO₂, which should shift nothing, yet its vacuum step lies 0.26 ± 0.05 V from that of the stack with no layer, for an unknown cause. So the zero of these shifts is unsure by about that much, and those from the blank were mostly more negative than the measured ones.", "threshold_shift_of_all_cells_V": {"mean": -0.311, "standard_error": 0.077, "cells": 128, "mean_from_the_stack_with_no_layer": -0.047}, "r2SCAN": {"vacuum_step_hafnia_less_silica_eV": -2.296, "slab_gap_eV": 3.849, "highest_filled_state_shares": {"O": 0.96, "Si": 0.03, "Hf": 0.01, "Pm": 0.0, "B": 0.0}, "lowest_empty_state_shares": {"O": 0.39, "Si": 0.0, "Hf": 0.6, "Pm": 0.0, "B": 0.02}, "threshold_shift_V": 0.704, "largest_force_left_eV_per_angstrom": 0.131, "dopants": {"B": {"effective_coordination_number": 2.94, "oxygen_bond_angstrom": 1.374, "share_of_its_oxygens_on_Si": 0.35, "share_of_its_oxygens_on_Hf": 0.59}, "Pm": {"effective_coordination_number": 5.14, "oxygen_bond_angstrom": 2.381, "share_of_its_oxygens_on_Si": 0.36, "share_of_its_oxygens_on_Hf": 0.82}}, "Si_O_Si_bridges": 43, "oxygens_on_one_Si": 10, "O_O_bonds": 0}, "structure_from_the_learned_potentials": {"cell_angstrom": [10.5, 10.5, 29.0], "elements": "O O O Si O Si O Si O O O Si Si O Si O Si O O Si O O O Si Si O O O Si Si O Si O Si O Si O Si O Si O O Si O Si O O O O Si O O O O O O O O O O Si O Si O Si O O O O O Si O O O O O Hf O Hf Hf Hf Hf O O O O Hf O O Hf O O Hf O O Hf O O Hf O O O Hf O O O O Hf O Hf Hf O O O Hf O Hf O Hf O Hf O O Hf O O O O O O O O O O Hf Hf O Hf O Hf O O Hf O O Pm O Pm O B B O B O O B O O B O B O O O", "tags": "00010110010111000001011011011100011010101001101101001010110000110101000111112111221121212222221222112111212122122211121211122221211211212212211211111111111111111111", "positions_angstrom": [[5.747, 2.725, 7.756], [1.735, 3.892, 5.787], [0.318, 4.396, 7.934], [6.419, 2.926, 9.206], [6.294, 5.914, 7.616], [5.002, 3.876, 11.632], [1.628, 3.734, 10.142], [0.259, 4.372, 6.306], [9.318, 0.576, 5.525], [7.638, 6.661, 12.77], [5.131, 6.697, 5.52], [0.344, 8.323, 12.005], [0.656, 4.866, 9.454], [1.625, 2.014, 12.254], [8.843, 1.992, 6.186], [10.344, 5.91, 5.903], [7.461, 5.685, 8.718], [9.013, 8.357, 6.165], [1.593, 8.544, 7.889], [6.178, 9.517, 11.13], [6.5, 4.325, 5.565], [5.716, 9.151, 9.632], [9.886, 9.453, 12.666], [5.953, 2.95, 6.167], [1.63, 7.915, 9.392], [5.828, 8.105, 11.869], [3.918, 0.04, 8.752], [9.929, 4.992, 10.555], [10.114, 5.25, 12.196], [4.249, 8.975, 9.043], [9.634, 3.344, 5.696], [9.035, 6.769, 6.367], [1.346, 0.962, 8.558], [1.93, 3.524, 11.73], [5.729, 2.654, 12.442], [6.416, 5.857, 5.986], [0.518, 8.532, 10.406], [2.049, 9.017, 6.407], [7.153, 1.673, 9.876], [10.226, 0.905, 8.588], [7.109, 6.461, 10.108], [4.352, 7.884, 7.859], [3.193, 3.701, 6.515], [1.426, 6.306, 9.346], [6.537, 6.637, 11.635], [0.735, 9.336, 5.549], [3.085, 8.346, 10.002], [5.524, 5.376, 11.937], [9.304, 1.963, 7.754], [8.263, 0.994, 10.904], [8.743, 6.346, 7.94], [9.842, 10.011, 7.862], [1.06, 4.586, 12.562], [4.4, 3.028, 5.602], [7.725, 9.94, 11.05], [3.531, 5.275, 6.996], [5.186, 3.51, 10.079], [0.223, 9.302, 15.106], [7.236, 1.981, 5.85], [2.794, 10.474, 6.514], [9.833, 9.723, 6.262], [7.792, 6.409, 5.412], [9.804, 10.224, 14.104], [8.329, 1.665, 12.341], [3.943, 6.858, 6.622], [9.703, 0.976, 10.115], [7.516, 4.09, 9.035], [10.29, 6.86, 12.33], [2.828, 7.73, 5.809], [3.059, 2.506, 7.637], [2.815, 0.906, 7.867], [5.358, 0.303, 11.758], [8.994, 7.691, 15.306], [5.402, 1.009, 14.015], [6.15, 2.578, 20.046], [5.528, 9.944, 16.227], [0.561, 5.526, 23.158], [0.172, 1.116, 13.931], [0.64, 1.646, 19.378], [7.261, 8.984, 15.971], [2.312, 8.19, 22.053], [7.56, 5.527, 23.158], [1.817, 8.45, 12.708], [0.732, 7.396, 17.743], [7.562, 6.779, 21.574], [9.242, 4.956, 16.135], [9.31, 8.19, 22.056], [5.714, 7.718, 19.899], [7.559, 4.055, 21.77], [5.808, 2.939, 22.06], [0.56, 9.305, 21.77], [9.309, 4.379, 23.585], [7.562, 0.274, 23.164], [7.558, 1.528, 21.582], [4.452, 5.449, 17.98], [0.561, 0.273, 23.164], [5.815, 9.627, 23.585], [2.311, 4.377, 23.588], [4.343, 1.285, 19.509], [2.302, 0.055, 16.637], [7.563, 9.308, 21.767], [9.46, 2.711, 19.65], [0.633, 6.479, 19.547], [0.083, 4.893, 18.397], [5.806, 1.571, 23.536], [6.63, 4.518, 14.832], [2.309, 6.819, 23.526], [2.953, 3.97, 18.152], [5.81, 6.822, 23.528], [4.059, 5.526, 23.156], [0.534, 5.752, 16.501], [4.057, 4.053, 21.768], [9.308, 9.625, 23.588], [9.312, 1.569, 23.536], [1.872, 9.222, 18.161], [3.029, 10.425, 19.228], [4.03, 0.192, 15.226], [2.308, 1.567, 23.539], [7.921, 5.905, 14.57], [5.808, 4.381, 23.582], [3.942, 6.872, 19.306], [2.353, 0.164, 13.532], [2.173, 7.959, 19.904], [2.308, 2.936, 22.063], [0.56, 6.778, 21.573], [4.061, 6.779, 21.572], [2.313, 9.624, 23.583], [2.386, 2.666, 19.918], [9.313, 6.82, 23.53], [9.411, 7.62, 19.954], [2.436, 5.419, 19.558], [0.56, 1.526, 21.581], [3.023, 1.962, 15.633], [7.592, 5.387, 18.601], [9.308, 2.938, 22.062], [8.726, 3.901, 17.955], [4.058, 1.528, 21.581], [5.813, 8.19, 22.054], [0.769, 7.02, 15.013], [4.063, 0.274, 23.163], [4.065, 9.306, 21.769], [6.406, 7.29, 15.373], [7.568, 7.206, 19.27], [0.56, 4.053, 21.771], [4.275, 2.528, 18.036], [7.761, 2.547, 14.445], [3.464, 3.823, 12.055], [4.255, 6.62, 15.846], [3.442, 8.853, 14.443], [1.36, 1.132, 13.229], [5.482, 1.303, 12.691], [8.351, 10.407, 14.786], [6.761, 1.381, 20.339], [9.109, 4.649, 13.312], [7.66, 8.466, 17.778], [2.216, 1.464, 16.592], [1.492, 2.228, 17.51], [3.525, 7.926, 17.608], [2.484, 9.247, 13.551], [2.311, 4.911, 16.454], [10.323, 7.987, 15.138], [8.135, 2.526, 16.79], [0.331, 10.34, 18.791], [6.192, 0.288, 19.852]]}, "structure_after_r2SCAN": {"cell_angstrom": [10.5, 10.5, 29.0], "elements": "O O O Si O Si O Si O O O Si Si O Si O Si O O Si O O O Si Si O O O Si Si O Si O Si O Si O Si O Si O O Si O Si O O O O Si O O O O O O O O O O Si O Si O Si O O O O O Si O O O O O Hf O Hf Hf Hf Hf O O O O Hf O O Hf O O Hf O O Hf O O Hf O O O Hf O O O O Hf O Hf Hf O O O Hf O Hf O Hf O Hf O O Hf O O O O O O O O O O Hf Hf O Hf O Hf O O Hf O O Pm O Pm O B B O B O O B O O B O B O O O", "tags": "00010110010111000001011011011100011010101001101101001010110000110101000111112111221121212222221222112111212122122211121211122221211211212212211211111111111111111111", "positions_angstrom": [[5.747, 2.725, 7.756], [1.735, 3.892, 5.787], [0.318, 4.396, 7.934], [6.433, 2.921, 9.196], [6.294, 5.914, 7.616], [5.079, 3.925, 11.644], [1.781, 3.718, 10.092], [0.259, 4.372, 6.306], [9.318, 0.576, 5.525], [7.849, 6.65, 12.742], [5.131, 6.697, 5.52], [0.522, 8.113, 11.995], [0.769, 4.82, 9.419], [2.097, 1.865, 12.044], [8.843, 1.992, 6.186], [10.344, 5.91, 5.903], [7.461, 5.685, 8.718], [9.013, 8.357, 6.165], [1.593, 8.544, 7.889], [6.254, 9.512, 11.109], [6.5, 4.325, 5.565], [5.73, 9.133, 9.641], [10.083, 9.228, 12.694], [5.953, 2.95, 6.167], [1.683, 7.865, 9.364], [5.982, 8.112, 11.899], [3.918, 0.04, 8.752], [10.028, 4.879, 10.499], [10.201, 5.044, 12.129], [4.265, 8.98, 9.036], [9.634, 3.344, 5.696], [9.035, 6.769, 6.367], [1.346, 0.962, 8.558], [2.101, 3.436, 11.66], [5.742, 2.688, 12.487], [6.416, 5.857, 5.986], [0.552, 8.385, 10.399], [2.049, 9.017, 6.407], [7.175, 1.658, 9.84], [10.226, 0.905, 8.588], [7.168, 6.47, 10.108], [4.352, 7.884, 7.859], [3.193, 3.701, 6.515], [1.544, 6.25, 9.3], [6.694, 6.649, 11.658], [0.735, 9.336, 5.549], [3.116, 8.338, 9.992], [5.701, 5.376, 12.003], [9.304, 1.963, 7.754], [8.299, 0.993, 10.859], [8.743, 6.346, 7.94], [9.842, 10.011, 7.862], [1.05, 4.243, 12.566], [4.4, 3.028, 5.602], [7.8, 9.934, 11.014], [3.531, 5.275, 6.996], [5.223, 3.513, 10.102], [0.613, 9.224, 15.065], [7.236, 1.981, 5.85], [2.794, 10.474, 6.514], [9.833, 9.723, 6.262], [7.792, 6.409, 5.412], [10.185, 10.133, 14.046], [8.357, 1.681, 12.28], [3.943, 6.858, 6.622], [9.749, 0.992, 10.12], [7.516, 4.09, 9.035], [10.496, 6.63, 12.337], [2.828, 7.73, 5.809], [3.059, 2.506, 7.637], [2.815, 0.906, 7.867], [5.448, 0.336, 11.701], [9.365, 7.64, 15.151], [5.963, 0.928, 13.923], [6.872, 2.25, 19.716], [5.978, 9.908, 16.148], [1.274, 5.172, 22.834], [0.583, 0.952, 13.663], [1.293, 1.324, 19.074], [7.714, 8.95, 15.896], [3.025, 7.837, 21.73], [8.273, 5.173, 22.834], [2.035, 8.233, 12.6], [1.426, 7.086, 17.448], [8.275, 6.425, 21.251], [9.768, 4.865, 15.896], [10.023, 7.836, 21.733], [6.39, 7.391, 19.601], [8.272, 3.701, 21.447], [6.521, 2.586, 21.736], [1.273, 8.952, 21.447], [10.022, 4.025, 23.262], [8.275, -0.079, 22.84], [8.271, 1.175, 21.259], [5.147, 5.004, 17.722], [1.274, -0.08, 22.841], [6.528, 9.274, 23.262], [3.024, 4.023, 23.264], [5.075, 0.933, 19.15], [2.9, -0.195, 16.377], [8.276, 8.954, 21.443], [10.114, 2.4, 19.349], [1.332, 6.153, 19.224], [0.748, 4.586, 18.05], [6.518, 1.217, 23.213], [6.843, 4.61, 14.924], [3.022, 6.465, 23.202], [3.571, 3.614, 17.838], [6.523, 6.468, 23.204], [4.772, 5.173, 22.832], [1.168, 5.494, 16.168], [4.77, 3.7, 21.444], [10.021, 9.272, 23.265], [10.025, 1.215, 23.213], [2.626, 8.865, 17.839], [3.876, 9.991, 18.874], [4.529, -0.088, 14.97], [3.021, 1.213, 23.215], [8.298, 5.882, 14.516], [6.521, 4.027, 23.258], [4.642, 6.503, 18.978], [2.731, -0.049, 13.228], [2.879, 7.608, 19.594], [3.021, 2.583, 21.739], [1.273, 6.424, 21.249], [4.774, 6.426, 21.249], [3.026, 9.271, 23.26], [3.073, 2.293, 19.593], [10.026, 6.466, 23.206], [10.13, 7.31, 19.648], [3.107, 5.067, 19.244], [1.273, 1.173, 21.257], [3.503, 1.712, 15.276], [8.236, 5.178, 18.312], [10.021, 2.585, 21.738], [9.344, 3.687, 17.674], [4.77, 1.174, 21.257], [6.526, 7.837, 21.73], [1.1, 6.914, 14.838], [4.776, -0.08, 22.84], [4.778, 8.953, 21.446], [6.851, 7.262, 15.308], [8.261, 6.98, 19.004], [1.273, 3.7, 21.447], [4.9, 2.175, 17.679], [7.883, 2.488, 14.326], [3.539, 4.03, 12.061], [5.038, 5.921, 15.622], [3.877, 8.664, 14.12], [1.777, 0.939, 12.976], [5.718, 1.308, 12.633], [8.76, 10.418, 14.744], [7.492, 1.048, 20.001], [9.106, 4.471, 13.174], [8.267, 8.36, 17.629], [2.763, 1.208, 16.275], [2.056, 1.961, 17.209], [4.211, 7.499, 17.293], [2.845, 9.042, 13.31], [2.963, 4.634, 16.136], [10.703, 7.908, 15.042], [8.641, 2.406, 16.481], [1.114, 9.993, 18.561], [6.941, -0.048, 19.507]]}, "notes_on_the_results": {"known_limit": "Where our DFT code holds a lanthanide's 4f shell in the core, it uses pslibrary's PAW files with an added f projector. That projector was set by agreement with VASP, so a repeat in VASP isn't wholly independent. "}, "run_times": ["melt and quench of 2 cells with the learned potential PET-MAD, 64 runs (164 atoms): 3,337 to 7,454 s each on 4 vCPUs (AMD EPYC).", "r²SCAN relaxation in our DFT code, 128 runs (164 atoms): 127 to 736 s each on 16 vCPUs (AMD EPYC, Intel Xeon).", "HSE06 single point in our DFT code, 4 runs (164 atoms): 388 to 731 s each on 16 vCPUs (AMD EPYC, Intel Xeon)."]}